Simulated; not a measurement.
{"formula": "ScMn2Pd8", "space_group": "C2/m", "property": "relaxed structure and formation energy", "method": {"name": "r²SCAN", "program": "dft", "known_error": "On magnetic metals in our tests, it missed measured formation enthalpies by 0.08 eV per atom and volumes by 2% on average. Its competing phases and elements may have used any of our builds. Put on one zero, their energies agreed within 0.13 meV per atom in nine of ten, but about one magnetic run in fifty ended in another state."}, "notes": ["A learned potential took the relaxation's first steps, and DFT finished it. No distortion of lower symmetry was looked for, except any that an order of spins or orbitals brings, so the crystal may be unstable against one.", "The hull is built from a list of measured and predicted phases of these elements, in the same method. Most of those were relaxed by a learned potential and then loosely by DFT, which in a few left the potential's cell as it was.", "In our tests the cohesive energies of 22 transition metals missed by 0.4 eV per atom on average, and a compound carries its elements' errors in proportion.", "The states at the Fermi level are averaged over about 0.1 eV.", "A label such as Pd1 counts that element's sites, in the structure's order.", "The formation energy is relative to hcp Sc (ferromagnetic in r²SCAN, unlike the real metal; the moments lower that metal by about 40 meV per Sc atom), antiferromagnetic δ-Mn (lower in r²SCAN than its usual form) and fcc Pd (ferromagnetic in r²SCAN, unlike the real metal; the moments lower that metal by about 10 meV per Pd atom).", "Our list of phases has no other structure of this formula, so none was compared.", "r²SCAN can give a metal moments that are too large, or that the real one lacks, and can choose the wrong order."], "values": {"formation_energy_eV_per_atom": -0.541, "energy_above_hull_meV_per_atom": 30, "cohesive_energy_eV_per_atom": 4.48, "band_gap_eV": 0.0, "states_at_fermi_level_per_eV_per_atom": 0.31, "unenhanced_sommerfeld_coefficient_mJ_per_K2_per_mol_of_atoms": 0.72, "density_g_per_cm3": 9.98, "volume_Å3_per_atom": 15.23, "magnetic_order": "antiferromagnetic", "kind_of_order_is_decided_in_this_method": true, "net_moment_μB_per_formula_unit": 0.0, "dimensions_of_bonding": 3, "is_polar": false, "nearest_neighbours_Å": {"Mn–Pd": 2.66, "Sc–Pd": 2.73}, "neighbours": {"Sc": "12 Pd at 2.73 to 2.84 Å [cuboctahedron]", "Mn": "10 Pd at 2.66 to 2.78 Å and 2 Mn at 2.92 Å [cuboctahedron]", "Pd1": "3 Mn (2 at 2.72 and 1 at 2.77 Å), 8 Pd at 2.75 to 2.88 Å and 1 Sc at 2.81 Å [cuboctahedron]", "Pd2": "3 Mn (1 at 2.66 and 2 at 2.78 Å), 1 Sc at 2.73 Å and 8 Pd at 2.75 to 2.81 Å [cuboctahedron]", "Pd3": "3 Mn (2 at 2.73 and 1 at 2.74 Å), 7 Pd at 2.75 to 2.84 Å and 2 Sc at 2.84 Å [cuboctahedron]", "Pd4": "1 Mn at 2.72 Å, 9 Pd at 2.73 to 2.84 Å and 2 Sc at 2.80 Å [cuboctahedron]"}, "shortest_distances_of_other_pairs_Å": {"Sc–Mn": 3.87}, "lowest_mixture_of_other_formulas": [{"formula": "MnPd3", "space_group": "I4/mmm", "share_of_atoms": 0.364, "formation_energy_eV_per_atom": -0.364, "structure_is_from": "the Materials Project"}, {"formula": "ScPd3", "space_group": "Pm-3m", "share_of_atoms": 0.364, "formation_energy_eV_per_atom": -0.867, "structure_is_from": "the Materials Project"}, {"formula": "MnPd2", "space_group": "Pnma", "share_of_atoms": 0.273, "formation_energy_eV_per_atom": -0.454, "structure_is_from": "the Materials Project"}], "energy_above_that_mixture_meV_per_atom": 30}, "structure": {"cell": {"a": 14.031, "b": 4.001, "c": 6.211, "beta": 106.11}, "sites": [["Sc", "2a", 0, 0, 0], ["Mn", "4i", 0.2749, 0, 0.3526], ["Pd", "4i", 0.0967, 0, 0.4616], ["Pd", "4i", 0.1816, 0, 0.9173], ["Pd", "4i", 0.3588, 0, 0.8077], ["Pd", "4i", 0.4561, 0, 0.2741]], "relaxed_in": "r²SCAN", "before_relaxation": {"source": "a calculated one from the Alexandria database", "space_group": "C2/m", "cell": {"a": 14.104, "b": 4.032, "c": 6.281, "beta": 106.49}, "sites": [["Sc", "2a", 0, 0, 0], ["Mn", "4i", 0.2755, 0, 0.3486], ["Pd", "4i", 0.0978, 0, 0.4612], ["Pd", "4i", 0.1808, 0, 0.9167], ["Pd", "4i", 0.3572, 0, 0.8041], ["Pd", "4i", 0.4559, 0, 0.2738]]}}, "run_times": {"relaxation_and_ground_state": ["The learned potential PET-OMat, first guess at the structure, which DFT may not use (11 atoms): 9 s on 4 vCPUs (AMD EPYC).", "r²SCAN single point (11 atoms, 72 k-points, spin-polarised): 17 s on 4 vCPUs (AMD EPYC).", "r²SCAN single point, 18 runs (spin-polarised): from 9 s (11 atoms, 200 k-points, light settings) to 48 s (22 atoms, 144 k-points, light settings) on 16 vCPUs (AMD EPYC), summing to 6.6 min.", "r²SCAN relaxation, 2 runs (11 atoms, 243 k-points, spin-polarised, 5 steps): 24 to 27 s each on 16 vCPUs (AMD EPYC).", "r²SCAN single point with band energies (11 atoms, 576 k-points, bands at 404 k-points, spin-polarised): 80 s on 16 vCPUs (AMD EPYC).", "Together these used 2.4 vCPU-hours."]}}